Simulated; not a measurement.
{"formula": "Ca2S", "space_group": "R-3m", "property": "plasma frequency and Fermi velocity", "method": {"name": "r²SCAN+rVV10", "program": "The DFT code and BoltzTraP2 26.3.1", "known_error": "In our tests on 28 metals, its plasma frequencies missed the measured ones by 13% in the median and were mostly too high, most of all in the magnets Fe and FeSn, at 1.7 and 2.6 times the measured."}, "notes": ["BoltzTraP2 interpolated the bands from 981 irreducible k-points. The sums over the Fermi surface are at 300 K, without spin–orbit coupling. The plasma frequency is Drude's, unscreened. All electrons are taken to have one mean free path λ, which isn't calculated. Correlations that make electrons heavier are left out."], "values": {"plasma_frequency_eV": 1.98, "rms_fermi_velocity_1e5_m_per_s": 3.52, "resistivity_times_mean_free_path_1e-16_ohm_m2": 47.4, "lowest_plasma_frequency_eV": 1.07, "highest_plasma_frequency_eV": 2.3, "resistivity_times_mean_free_path_along_best_axis_1e-16_ohm_m2": 35.0, "resistivity_times_mean_free_path_along_worst_axis_1e-16_ohm_m2": 161}, "structure": {"cell": {"a": 3.968, "c": 39.111}, "sites": [["Ca", "3a", 0, 0, 0], ["Ca", "3b", 0, 0, 0.5], ["Ca", "6c", 0, 0, 0.249], ["S", "6c", 0, 0, 0.3757]], "relaxed_in": "r²SCAN+rVV10", "starting_structure": "a calculated one from the Open Quantum Materials Database"}, "ground_state": {"method": "r²SCAN+rVV10", "program": "dft", "energy_above_hull_meV_per_atom": 61, "magnetic_order": "none"}, "notes_on_the_results": {"notes": ["The plasma frequency is 2.30 eV in the ab plane and 1.07 along c, with a root mean square of 1.98. On their own k-mesh, these sums have 0.36 states per eV and atom at the Fermi level.", "The resistivity times λ is 35.0 × 10⁻¹⁶ Ω m² in the ab plane and 161 along c, with a harmonic mean of 47.4."]}, "run_times": {"this_property": ["r²SCAN+rVV10 single point with band energies (6 atoms, 256 k-points, bands at 49 k-points): 10 s on 4 vCPUs (AMD EPYC).", "r²SCAN+rVV10 single point with band energies, 6 runs (6 atoms, 256 k-points): from 6 s (bands at 140 k-points) to 14 s (bands at 981 k-points) on 16 vCPUs (AMD EPYC), summing to 67 s.", "BoltzTraP2, band interpolation and Boltzmann transport, 4 runs (6 atoms, 4 bands): from 3 s (49 irreducible k-points) to 7 s (981 irreducible k-points) on 4 vCPUs (AMD EPYC), summing to 16 s.", "Together these used 20 vCPU-minutes."]}}